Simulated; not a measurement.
{"formula": "Cu3PSe3S", "space_group": "Cm", "property": "lattice thermal conductivity", "of": {"temperature_K": 300}, "method": {"name": "the phonons' Boltzmann equation with three-phonon, four-phonon and isotope scattering, and wave-like tunnelling between branches, on forces from r²SCAN", "program": "The DFT code, phono3py 4.13 and FourPhonon 1.3, with our own scripts for the force constants", "known_error": "In our test of r²SCAN near 300 K on 7 crystals with such strongly damped phonons, it was typically a factor of 1.4 from the measured value, and mostly too low."}, "notes": ["Se and S are ordered here on sites with like surroundings, over which a real sample may mix them at random. The conductivity is the ordered model's. Scattering by disorder is left out, so the disordered alloy's may be several times lower, above all where it mixes unlike masses.", "The conductivity is a mean over directions, for the perfect lattice as it is at 0 K, whether or not that survives to this temperature.", "The force constants were fitted to the forces in 178 randomly displaced supercells, with Born charges found by perturbation theory with r²SCAN.", "The strongest bonds set the cubic forces' share, which says little of a loosely held atom.", "The carriers' medians are weighted by the heat that each mode carries, and that of the free path needn't be the product of the other two. These medians follow whichever modes still carry the heat, so more scattering can raise them.", "Branches are counted from the lowest at each wavevector.", "The phonons' mesh has 1,458 wavevectors, and a listed mode's share of the heat is that of all its equivalent wavevectors together. The modes nearest Γ also stand for the longer waves that the mesh misses, so their shares, and those of the lowest frequencies, depend on the mesh.", "Tunnelling between branches is in the conductivity, and is left out of the shares of the heat and of the medians.", "The grains' walls are taken to scatter every phonon. The values by axis within one grain have the bulk crystal's tunnelling.", "An element's sites are numbered in the order in which the structure lists them.", "Wavevectors q are in the reciprocal axes of the conventional cell. After ≡ comes the shortest equivalent one.", "The remaining notes are on the crystal's structure and ground state.", "r²SCAN puts Cu's and Ag's filled d levels too high, so such a compound's gap is typically 0.6 to 1.1 eV too narrow, and can close."], "caution": "Some of these results are doubtful; see the notes after them.", "structure": {"cell": {"a": 7.631, "b": 7.695, "c": 6.525, "beta": 125.21}, "sites": [["Cu", "2a", 0, 0, 0], ["Cu", "4b", 0.0215, 0.2646, 0.5257], ["P", "2a", 0.5215, 0, 0.0083], ["Se", "2a", 0.1551, 0, 0.7593], ["Se", "4b", 0.1388, 0.2603, 0.2568], ["S", "2a", 0.6315, 0, 0.7748]], "relaxed_in": "r²SCAN", "starting_structure": "a calculated one from the Open Quantum Materials Database"}, "values": {"conductivity_W_per_m_K": 2.9, "conductivity_by_axis_W_per_m_K": {"a": 2.6, "b": 2.9, "c": 3.1}, "principal_conductivities_W_per_m_K": [2.6, 2.9, 3.2], "isotopically_pure_conductivity_W_per_m_K": 2.9, "conductivity_in_100_nm_grains_W_per_m_K": 1.4, "conductivity_by_axis_within_one_100_nm_grain_W_per_m_K": {"a": 1.5, "b": 1.4, "c": 1.5}, "frequency_below_which_heat_is_carried_in_100_nm_grains_cm-1": {"50%": 40, "90%": 89}, "percent_of_heat_by_the_lowest_three_branches_in_100_nm_grains": 80, "lattice_thermal_diffusivity_mm2_per_s": 1.5, "isochoric_heat_capacity_MJ_per_m3_K": 1.96, "heat_carriers": {"median_free_path_nm": 110, "median_speed_km_per_s": 2.4, "median_lifetime_ps": 38, "percent_of_heat_capacity_that_carries_half_the_heat": 0.2}, "frequency_below_which_heat_is_carried_cm-1": {"50%": 30, "90%": 60}, "percent_of_heat_by_frequency_cm-1": {"0 to 20": 25, "20 to 30": 25, "30 to 40": 22, "40 to 50": 11, "50 to 60": 7, "60 to 70": 2, "70 to 80": 1, "80 to 90": 2, "over 90": 5}, "percent_of_heat_by_branch": {"1": 34, "2": 31, "3": 25, "4": 1, "5": 1, "6": 3, "7 to 24": 5}, "modes_that_carry_the_most_heat": [{"branch": 3, "at": "q = (0, 1/9, 0)", "equivalent_wavevectors": 2, "frequency_cm-1": 24, "speed_km_per_s": 4.8, "lifetime_ps": 82, "percent_of_heat": 3.8}, {"branch": 3, "at": "q = (0, 0, 1/9)", "equivalent_wavevectors": 2, "frequency_cm-1": 31, "speed_km_per_s": 4.4, "lifetime_ps": 70, "percent_of_heat": 3.4}, {"branch": 1, "at": "q = (1/9, 1/9, 0)", "equivalent_wavevectors": 4, "frequency_cm-1": 17, "speed_km_per_s": 2.7, "lifetime_ps": 110, "percent_of_heat": 3.4}, {"branch": 3, "at": "q = (1/9, 1/9, −1/9)", "equivalent_wavevectors": 4, "frequency_cm-1": 36, "speed_km_per_s": 4.6, "lifetime_ps": 38, "percent_of_heat": 3.2}, {"branch": 2, "at": "q = (0, 1/9, 0)", "equivalent_wavevectors": 2, "frequency_cm-1": 14, "speed_km_per_s": 2.9, "lifetime_ps": 190, "percent_of_heat": 3.1}, {"branch": 2, "at": "q = (1/9, 0, −1/9)", "equivalent_wavevectors": 2, "frequency_cm-1": 14, "speed_km_per_s": 2.5, "lifetime_ps": 190, "percent_of_heat": 3.0}, {"branch": 3, "at": "q = (1/9, 0, 0)", "equivalent_wavevectors": 2, "frequency_cm-1": 30, "speed_km_per_s": 4.8, "lifetime_ps": 50, "percent_of_heat": 2.9}, {"branch": 3, "at": "q = (1/9, 1/9, 0)", "equivalent_wavevectors": 4, "frequency_cm-1": 36, "speed_km_per_s": 4.5, "lifetime_ps": 33, "percent_of_heat": 2.8}], "heat_capacity_weighted_anharmonic_linewidth_percent_of_frequency": 4.0, "cubic_forces_at_classical_thermal_displacements_percent_of_harmonic": 23, "four_phonon_percent_of_heat_carrying_phonons_scattering": 12, "tunnelling_percent_of_conductivity": 4}, "ground_state": {"method": "r²SCAN", "program": "dft", "energy_above_hull_meV_per_atom": 11, "magnetic_order": "none"}, "notes_on_the_results": {"notes": ["The direction of the lowest principal value lies 14° from a.", "The conductivity would be 14% higher without four-phonon scattering, and unchanged in the relaxation-time approximation.", "Our own correction for the longest sound waves, which phono3py's mesh samples poorly, gives 19% of the conductivity.", "Tunnelling isn't calculated again for the mean values without four-phonon scattering, with one isotope of each element and in grains, but is held at 0.11 W/(m K).", "By the fitted force constants, the lowest optical mode at Γ is 58 cm⁻¹, with 66% of its kinetic energy on Cu (35% on Cu2 and 31% on Cu1) and 32% on Se (24% on Se2); and the lowest mode of the waves that double the cell, at the zone-boundary point q = (1, 0, 0) ≡ (0, 1, 0), is 47 cm⁻¹, with 60% of its kinetic energy on Cu (60% on Cu2) and 38% on Se (32% on Se2).", "At 300 K its phonons are strongly damped. Heat then also shifts their frequencies, which is left out, and can change the value by a third or more.", "A separate calculation of its harmonic spectrum, by frozen waves, found no imaginary mode at its own wavevectors.", "The remaining notes are on the crystal's structure and ground state.", "The crystal lies 11 meV per atom above another structure of this formula, one from our own calculations in space group Pmn2_1."]}, "run_times": {"this_property": ["Drawing of randomly displaced supercells: 2 s on 4 vCPUs (Intel Xeon).", "r²SCAN single point, 82 runs: from 12 s (40 atoms, 9 k-points) to 32 s (40 atoms, 24 k-points) on 16 vCPUs (AMD EPYC), summing to 24 min.", "r²SCAN single point, 100 runs: from 23 s (24 atoms, 12 k-points) to 50 s (40 atoms, 2×2×2 k-mesh) on 4 vCPUs (AMD EPYC), summing to 60 min.", "r²SCAN DFPT permittivity and Born charges with their ground state (8 atoms, 245 k-points, further k-points of its own for the field's response): 1.8 min on 16 vCPUs (AMD EPYC).", "phono3py and FourPhonon, phonon Boltzmann transport with three-phonon scattering and randomly sampled four-phonon processes, after a fit of force constants to given forces (8 atoms, 1,458 three-phonon q-points): 5.3 min on 16 vCPUs (Intel Xeon).", "Together these used 12 vCPU-hours."]}}